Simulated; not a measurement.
{"formula": "Ag12GaAl6", "space_group": "R-3", "property": "plasma frequency and Fermi velocity", "method": {"name": "r²SCAN", "program": "The DFT code and BoltzTraP2 26.3.1", "known_error": "In our tests on 28 metals, its plasma frequencies missed the measured ones by 13% in the median and were mostly too high, most of all in the magnets Fe and FeSn, at 1.7 and 2.6 times the measured."}, "notes": ["BoltzTraP2 interpolated the bands from 8143 irreducible k-points. The sums over the Fermi surface are at 300 K, without spin–orbit coupling. The plasma frequency is Drude's, unscreened. All electrons are taken to have one mean free path λ, which isn't calculated. Correlations that make electrons heavier are left out."], "values": {"plasma_frequency_eV": 5.83, "rms_fermi_velocity_1e5_m_per_s": 9.21, "resistivity_times_mean_free_path_1e-16_ohm_m2": 14.2, "lowest_plasma_frequency_eV": 5.55, "highest_plasma_frequency_eV": 6.36, "resistivity_times_mean_free_path_along_best_axis_1e-16_ohm_m2": 11.7, "resistivity_times_mean_free_path_along_worst_axis_1e-16_ohm_m2": 15.9}, "structure": {"cell": {"a": 12.45, "c": 7.009}, "sites": [["Ag", "18f", 0.0115, 0.1392, 0.666], ["Ag", "18f", 0.066, 0.563, 0.6707], ["Ga", "3a", 0, 0, 0], ["Al", "18f", 0.0328, 0.2781, 0.3309]], "relaxed_in": "r²SCAN", "starting_structure": "a calculated one from the Alexandria database"}, "ground_state": {"method": "r²SCAN", "program": "dft", "energy_above_hull_meV_per_atom": 44, "magnetic_order": "none"}, "notes_on_the_results": {"notes": ["The plasma frequency is 5.55 eV in the ab plane and 6.36 along c, with a root mean square of 5.83. On their own k-mesh, these sums have 0.25 states per eV and atom at the Fermi level.", "The resistivity times λ is 15.9 × 10⁻¹⁶ Ω m² in the ab plane and 11.7 along c, with a harmonic mean of 14.2."]}, "run_times": {"this_property": ["r²SCAN single point with band energies, 24 runs (19 atoms, 175 k-points): from 16 s (bands at 50 k-points) to 2.5 min (bands at 320 k-points) on 16 vCPUs, summing to 30 min.", "BoltzTraP2, band interpolation and Boltzmann transport, 5 runs (19 atoms, 7 bands): from 8 s (50 irreducible k-points) to 61 s (2,754 irreducible k-points) on 4 vCPUs (AMD EPYC), summing to 1.9 min.", "BoltzTraP2, band interpolation and Boltzmann transport (19 atoms, 7 bands, 8,143 irreducible k-points): 3.4 min on 32 vCPUs (AMD EPYC).", "Together these used 10 vCPU-hours."]}}